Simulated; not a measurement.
{"material": "Pd(111) on KMgF₃(110) (cubic perovskite structure)", "family": "metal films on oxides and halides", "design": {"metal": "Pd(111)", "substrate": "KMgF3(110)"}, "interface": "Pd(111) on KMgF₃(110) (cubic perovskite structure)", "metal_structure": "fcc", "model": "A clean film on a clean face, at 0 K. It is strained to a common cell with at least six of its atoms to a layer, and never to a smaller one or a multiple of that, even where the two lattices match, so it usually meets the face at many different sites. The work of adhesion is the work to part them, or twice the metal's surface energy if that is less. The contact angle follows from it by the Young–Dupré equation.", "method": "r²SCAN+rVV10 with PAW at 450 eV, in the DFT code. The learned potential PET-MAD searched for the face's reconstruction and the film's placing, and DFT relaxed the lowest that it found, with the ceramic's lower half held and the film's outer layers rigid. There is no dipole correction. Each material's crystal and surface energy, and an insulator's band edges, were calculated once beforehand, and aren't among this design's timed runs.", "check_against_measurements": {"summary": "The work of adhesion was compared with published wetting, mostly read at second hand (Harding 1970, Ogino 1973, Li 1992, Gladkikh 2015, and others). Nearly all is of liquid drops, whose works were divided by 0.78, the median ratio of the liquids' measured tensions to the calculated surface energies. On 46 pairs, changes were 0.73 J/m² off, against 0.84 for predicting none, but changes of substrate alone were no better than predicting none, and Fe, Co and Ni on silica came out about 1 J/m² too low. So the least change is supported only for a change of metal. A single contact angle, fitted to all pairs, does better, at 0.60. Pairs that reacted in the laboratory were left out, though some are allowed here, such as Ti on MgO. The angle was not scored, and the height and the barrier are unchecked. Three pairs that were found later, on Y₂O₃ and BaTiO₃, were missed by 0.4 to 0.6 J/m², and leave those figures nearly as they are. Only 16 of the listed crystals were compared, so the rest are unchecked, as are films of Sb, Bi and compounds.", "properties": {"work of adhesion": {"bar": "missed, with an error in a change of 0.73 J/m² where at most 0.45 was allowed, and 73% of signs right where 80% were needed", "least_change_taken_as_resolved": "0.8 J/m²"}}, "failed": {"a work of adhesion's change between two substrates": "an error in a change of 0.68 J/m², against a bar of 0.45 and 0.60 for predicting no change"}}, "known_limit": "The work to part is the strained film's, while the metal's surface energy is the unstrained one. The contact angle, the cap on the work of adhesion and any interface energy therefore mix the two, and may be biased where the strain changes the film's area by over 5%, as it does in this cell. The size of that bias wasn't calculated.", "warnings": ["This face is polar, so half of its outermost plane was moved to the slab's other side. A real one may be compensated otherwise."], "work_of_adhesion_J_per_m2": 0.57, "work_to_part_J_per_m2": 0.57, "work_to_part_before_sides_relax_J_per_m2": 0.6, "work_to_part_by_PET_MAD_J_per_m2": 0.35, "contact_angle_degrees": 134, "metal_surface_energy_J_per_m2": 1.89, "ceramic_surface_energy_mean_of_both_faces_J_per_m2": 0.98, "first_layer_above_highest_ceramic_atom_angstrom": 2.19, "first_layer_to_nearest_ceramic_atom": {"Pd–F": {"least_angstrom": 2.31, "mean_angstrom": 2.94}, "Pd–K": {"least_angstrom": 3.33, "mean_angstrom": 3.74}, "Pd–Mg": {"least_angstrom": 3.49, "mean_angstrom": 3.93}}, "in_the_top_angstrom_of_a_cell_of_the_bare_face": "1 F and 1 K", "area_angstrom2": 111.0, "film_principal_strains": [0.0391, 0.0181], "angle_as_laid_between_film_shortest_in_plane_bond_and_face_shortest_repeat_degrees": 29.5, "k_mesh": [5, 2, 1], "electron_barrier_with_HSE06_edges_eV": 4.12, "ceramic_HSE06_gap_on_its_mesh_eV": 9.72, "barrier_range_over_the_middle_atoms_eV": 0.4, "barrier_definition": "The bulk's HSE06 conduction edge, lined up on the electrostatic potential at the slab's middle atoms, less the slab's r²SCAN+rVV10 Fermi level. The range is the span of those atoms' line-ups. That span is between single sites of a thin, relaxed slab, and isn't the mean's error. In 173 test designs the innermost atoms alone moved the mean by at most about 0.25 eV.", "bulk_HSE06_and_r2SCAN_edges_seconds_on_16_CPUs": 21, "crystals": ["KMgF₃ is indexed in Pm-3m, with a = 3.962 Å, as DFT relaxed it. It started from the Crystallography Open Database's entry 9006966, which PET-MAD relaxed first."], "structure_relaxed_by_PET_MAD": {"cell_angstrom": [[-5.603, 0.0, 0.0], [0.0, -19.811, 0.0], [0.0, 0.0, 27.762]], "elements": ["F", "F", "F", "F", "F", "K", "K", "K", "K", "K", "Mg", "Mg", "Mg", "Mg", "Mg", "F", "F", "F", "F", "F", "F", "F", "F", "F", "F", "F", "F", "F", "F", "F", "K", "K", "K", "K", "K", "Mg", "Mg", "Mg", "Mg", "Mg", "F", "F", "F", "F", "F", "F", "F", "F", "F", "F", "F", "F", "F", "F", "F", "K", "K", "K", "K", "K", "Mg", "Mg", "Mg", "Mg", "Mg", "F", "F", "F", "F", "F", "F", "F", "F", "F", "F", "Pd", "Pd", "Pd", "Pd", "Pd", "Pd", "Pd", "Pd", "Pd", "Pd", "Pd", "Pd", "Pd", "Pd", "Pd", "Pd", "Pd", "Pd", "Pd", "Pd", "Pd", "Pd", "Pd", "Pd", "Pd", "Pd", "Pd", "Pd", "Pd", "Pd", "Pd", "Pd", "Pd", "Pd", "Pd", "Pd", "Pd", "Pd", "Pd", "Pd", "Pd", "Pd", "Pd", "Pd", "Pd", "Pd", "Pd", "Pd", "Pd", "Pd", "Pd", "Pd", "Pd", "Pd", "Pd", "Pd", "Pd", "Pd", "Pd", "Pd", "Pd", "Pd", "Pd", "Pd"], "positions_angstrom": [[-1.379, -13.869, 5.5], [-1.379, -9.907, 5.5], [-1.379, -5.945, 5.5], [-1.379, -1.983, 5.5], [-1.379, -17.832, 5.5], [-0.12, -15.851, 6.448], [-0.12, -11.889, 6.448], [-0.12, -7.927, 6.448], [-0.12, -3.965, 6.448], [-0.12, -0.002, 6.448], [-2.749, -13.869, 6.76], [-2.749, -9.907, 6.76], [-2.749, -5.945, 6.76], [-2.749, -1.982, 6.76], [-2.749, -17.831, 6.76], [-2.992, -15.85, 6.668], [-2.992, -11.888, 6.668], [-2.992, -7.926, 6.668], [-2.992, -3.963, 6.668], [-2.992, -0.001, 6.668], [-1.559, -13.868, 8.272], [-1.559, -9.906, 8.272], [-1.559, -5.944, 8.272], [-1.559, -1.981, 8.272], [-1.559, -17.83, 8.272], [-4.391, -13.868, 7.838], [-4.391, -9.906, 7.838], [-4.391, -5.944, 7.838], [-4.391, -1.982, 7.838], [-4.391, -17.831, 7.838], [-2.802, -15.848, 9.455], [-2.802, -11.886, 9.455], [-2.802, -7.924, 9.455], [-2.802, -3.962, 9.455], [-2.802, 0.0, 9.455], [0.0, -13.868, 9.455], [0.0, -9.905, 9.455], [0.0, -5.943, 9.455], [0.0, -1.981, 9.455], [0.0, -17.83, 9.455], [0.0, -15.848, 9.455], [0.0, -11.886, 9.455], [0.0, -7.924, 9.455], [0.0, -3.962, 9.455], [0.0, 0.0, 9.455], [-4.074, -13.868, 10.704], [-4.078, -9.903, 10.714], [-4.066, -5.943, 10.704], [-4.075, -1.982, 10.713], [-4.074, -17.83, 10.705], [-1.249, -13.87, 11.077], [-1.237, -9.901, 11.075], [-1.217, -5.943, 11.079], [-1.231, -1.981, 11.073], [-1.246, -17.827, 11.078], [-5.545, -15.849, 12.384], [-5.537, -11.87, 12.379], [-5.524, -7.926, 12.41], [-5.523, -3.952, 12.409], [-5.53, -0.016, 12.386], [-2.853, -13.864, 12.213], [-2.838, -9.904, 12.201], [-2.82, -5.94, 12.186], [-2.83, -1.979, 12.195], [-2.848, -17.829, 12.21], [-2.672, -15.847, 12.312], [-2.653, -11.886, 12.293], [-2.645, -7.923, 12.287], [-2.638, -3.959, 12.281], [-2.648, 0.003, 12.292], [-4.308, -13.85, 13.433], [-4.222, -9.917, 13.497], [-4.209, -5.931, 13.463], [-4.199, -1.972, 13.498], [-4.292, -17.844, 13.441], [-4.843, -8.389, 15.696], [-3.456, -25.743, 15.635], [-4.812, -13.351, 15.634], [-3.412, -10.869, 15.625], [-7.625, -8.412, 15.627], [-6.281, -25.743, 15.624], [-4.868, -18.293, 15.628], [-3.421, -15.824, 15.654], [-7.601, -13.368, 15.613], [-6.253, -10.867, 15.645], [-4.883, -23.25, 15.696], [-3.487, -20.769, 15.63], [-7.645, -18.297, 15.614], [-6.26, -15.83, 15.665], [-7.661, -23.265, 15.63], [-6.304, -20.797, 15.65], [-6.264, -9.258, 17.858], [-4.876, -26.59, 17.856], [-6.24, -14.2, 17.844], [-4.856, -11.744, 17.835], [-3.45, -9.261, 17.859], [-7.678, -26.584, 17.825], [-6.237, -19.147, 17.823], [-4.843, -16.681, 17.855], [-3.431, -14.213, 17.85], [-7.667, -11.731, 17.822], [-6.267, -24.116, 17.846], [-4.868, -21.629, 17.863], [-3.438, -19.176, 17.829], [-7.65, -16.694, 17.851], [-3.458, -24.12, 17.852], [-7.669, -21.643, 17.845], [-7.656, -10.109, 20.015], [-6.255, -7.632, 20.015], [-7.656, -15.061, 20.015], [-6.255, -12.585, 20.015], [-4.854, -10.109, 20.015], [-3.453, -7.632, 20.015], [-7.656, -20.014, 20.015], [-6.255, -17.538, 20.015], [-4.854, -15.061, 20.015], [-3.453, -12.585, 20.015], [-7.656, -24.967, 20.015], [-6.255, -22.49, 20.015], [-4.854, -20.014, 20.015], [-3.453, -17.538, 20.015], [-4.854, -24.967, 20.015], [-3.453, -22.49, 20.015], [-4.854, -8.458, 22.262], [-3.453, -25.792, 22.262], [-4.854, -13.41, 22.262], [-3.453, -10.934, 22.262], [-7.656, -8.458, 22.262], [-6.255, -25.792, 22.262], [-4.854, -18.363, 22.262], [-3.453, -15.887, 22.262], [-7.656, -13.41, 22.262], [-6.255, -10.934, 22.262], [-4.854, -23.316, 22.262], [-3.453, -20.839, 22.262], [-7.656, -18.363, 22.262], [-6.255, -15.887, 22.262], [-7.656, -23.316, 22.262], [-6.255, -20.839, 22.262]]}, "structure_relaxed_by_DFT": {"cell_angstrom": [[-5.603, 0.0, 0.0], [0.0, -19.811, 0.0], [0.0, 0.0, 27.762]], "elements": ["F", "F", "F", "F", "F", "K", "K", "K", "K", "K", "Mg", "Mg", "Mg", "Mg", "Mg", "F", "F", "F", "F", "F", "F", "F", "F", "F", "F", "F", "F", "F", "F", "F", "K", "K", "K", "K", "K", "Mg", "Mg", "Mg", "Mg", "Mg", "F", "F", "F", "F", "F", "F", "F", "F", "F", "F", "F", "F", "F", "F", "F", "K", "K", "K", "K", "K", "Mg", "Mg", "Mg", "Mg", "Mg", "F", "F", "F", "F", "F", "F", "F", "F", "F", "F", "Pd", "Pd", "Pd", "Pd", "Pd", "Pd", "Pd", "Pd", "Pd", "Pd", "Pd", "Pd", "Pd", "Pd", "Pd", "Pd", "Pd", "Pd", "Pd", "Pd", "Pd", "Pd", "Pd", "Pd", "Pd", "Pd", "Pd", "Pd", "Pd", "Pd", "Pd", "Pd", "Pd", "Pd", "Pd", "Pd", "Pd", "Pd", "Pd", "Pd", "Pd", "Pd", "Pd", "Pd", "Pd", "Pd", "Pd", "Pd", "Pd", "Pd", "Pd", "Pd", "Pd", "Pd", "Pd", "Pd", "Pd", "Pd", "Pd", "Pd", "Pd", "Pd", "Pd", "Pd"], "positions_angstrom": [[-1.379, -13.869, 5.5], [-1.379, -9.907, 5.5], [-1.379, -5.945, 5.5], [-1.379, -1.983, 5.5], [-1.379, -17.832, 5.5], [-0.12, -15.851, 6.448], [-0.12, -11.889, 6.448], [-0.12, -7.927, 6.448], [-0.12, -3.965, 6.448], [-0.12, -0.002, 6.448], [-2.749, -13.869, 6.76], [-2.749, -9.907, 6.76], [-2.749, -5.945, 6.76], [-2.749, -1.982, 6.76], [-2.749, -17.831, 6.76], [-2.992, -15.85, 6.668], [-2.992, -11.888, 6.668], [-2.992, -7.926, 6.668], [-2.992, -3.963, 6.668], [-2.992, -0.001, 6.668], [-1.559, -13.868, 8.272], [-1.559, -9.906, 8.272], [-1.559, -5.944, 8.272], [-1.559, -1.981, 8.272], [-1.559, -17.83, 8.272], [-4.391, -13.868, 7.838], [-4.391, -9.906, 7.838], [-4.391, -5.944, 7.838], [-4.391, -1.982, 7.838], [-4.391, -17.831, 7.838], [-2.802, -15.848, 9.455], [-2.802, -11.886, 9.455], [-2.802, -7.924, 9.455], [-2.802, -3.962, 9.455], [-2.802, 0.0, 9.455], [0.0, -13.868, 9.455], [0.0, -9.905, 9.455], [0.0, -5.943, 9.455], [0.0, -1.981, 9.455], [0.0, -17.83, 9.455], [0.0, -15.848, 9.455], [0.0, -11.886, 9.455], [0.0, -7.924, 9.455], [0.0, -3.962, 9.455], [0.0, 0.0, 9.455], [-4.057, -13.869, 10.662], [-4.059, -9.901, 10.67], [-4.043, -5.944, 10.659], [-4.058, -1.986, 10.668], [-4.056, -17.83, 10.66], [-1.249, -13.876, 11.058], [-1.23, -9.902, 11.055], [-1.205, -5.945, 11.063], [-1.226, -1.987, 11.055], [-1.247, -17.824, 11.058], [-5.563, -15.851, 12.395], [-5.556, -11.866, 12.391], [-5.523, -7.928, 12.427], [-5.522, -3.958, 12.425], [-5.553, -0.028, 12.394], [-2.86, -13.866, 12.2], [-2.836, -9.907, 12.181], [-2.813, -5.945, 12.164], [-2.832, -1.983, 12.177], [-2.858, -17.836, 12.198], [-2.702, -15.851, 12.257], [-2.672, -11.887, 12.217], [-2.654, -7.926, 12.218], [-2.651, -3.964, 12.212], [-2.67, -0.003, 12.214], [-4.353, -13.842, 13.362], [-4.247, -9.925, 13.421], [-4.228, -5.942, 13.392], [-4.234, -1.969, 13.423], [-4.352, -17.862, 13.36], [-4.868, -8.392, 15.66], [-3.488, -25.735, 15.584], [-4.818, -13.352, 15.582], [-3.425, -10.877, 15.588], [-7.65, -8.406, 15.611], [-6.314, -25.738, 15.613], [-4.853, -18.292, 15.58], [-3.41, -15.826, 15.625], [-7.606, -13.361, 15.601], [-6.266, -10.875, 15.628], [-4.898, -23.254, 15.656], [-3.48, -20.766, 15.592], [-7.632, -18.298, 15.599], [-6.247, -15.828, 15.649], [-7.676, -23.259, 15.61], [-6.302, -20.786, 15.634], [-6.266, -9.259, 17.821], [-4.877, -26.588, 17.813], [-6.233, -14.196, 17.808], [-4.853, -11.754, 17.792], [-3.456, -9.269, 17.814], [-7.692, -26.583, 17.794], [-6.228, -19.145, 17.792], [-4.838, -16.693, 17.812], [-3.438, -14.212, 17.808], [-7.673, -11.732, 17.794], [-6.267, -24.116, 17.812], [-4.862, -21.631, 17.819], [-3.443, -19.174, 17.79], [-7.649, -16.693, 17.817], [-3.462, -24.13, 17.808], [-7.674, -21.639, 17.81], [-7.657, -10.11, 19.966], [-6.256, -7.634, 19.966], [-7.657, -15.063, 19.966], [-6.256, -12.587, 19.966], [-4.855, -10.11, 19.966], [-3.455, -7.634, 19.966], [-7.657, -20.016, 19.966], [-6.256, -17.539, 19.966], [-4.855, -15.063, 19.966], [-3.455, -12.587, 19.966], [-7.657, -24.968, 19.966], [-6.256, -22.492, 19.966], [-4.855, -20.016, 19.966], [-3.455, -17.539, 19.966], [-4.855, -24.968, 19.966], [-3.455, -22.492, 19.966], [-4.855, -8.459, 22.213], [-3.455, -25.794, 22.213], [-4.855, -13.412, 22.213], [-3.455, -10.936, 22.213], [-7.657, -8.459, 22.213], [-6.256, -25.794, 22.213], [-4.855, -18.365, 22.213], [-3.455, -15.888, 22.213], [-7.657, -13.412, 22.213], [-6.256, -10.936, 22.213], [-4.855, -23.317, 22.213], [-3.455, -20.841, 22.213], [-7.657, -18.365, 22.213], [-6.256, -15.888, 22.213], [-7.657, -23.317, 22.213], [-6.256, -20.841, 22.213]]}, "run_times": ["search of a film's placings with PET-MAD (139 atoms): 55 s on 16 vCPUs (AMD EPYC).", "r²SCAN+rVV10 relaxation of a slab, 5 runs (64 to 139 atoms): 56 to 366 s each on 16 vCPUs (AMD EPYC, Intel Xeon).", "r²SCAN+rVV10 levels of a slab (139 atoms): 172 s on 16 vCPUs (AMD EPYC)."]}